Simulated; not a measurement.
{"formula": "Ni4RuGa5", "space_group": "P4/mmm", "property": "relaxed structure and formation energy", "method": {"name": "r²SCAN", "program": "dft", "known_error": "On alloys and other crystals with few anions or none in our tests, it missed measured formation enthalpies by 0.05 eV per atom and volumes by 1.5% on average. Its competing phases and elements may have used any of our builds. Put on one zero, their energies agreed within 0.13 meV per atom in nine of ten, but about one magnetic run in fifty ended in another state."}, "notes": ["A learned potential took the relaxation's first steps, and DFT finished it. No distortion of lower symmetry was looked for, except any that an order of spins or orbitals brings, so the crystal may be unstable against one.", "The hull is built from a list of measured and predicted phases of these elements, in the same method. Most of those were relaxed by a learned potential and then loosely by DFT, which in a few left the potential's cell as it was.", "In our tests the cohesive energies of 22 transition metals missed by 0.4 eV per atom on average, and a compound carries its elements' errors in proportion.", "The states at the Fermi level are averaged over about 0.1 eV.", "A label such as Ni1 counts that element's sites, in the structure's order.", "The formation energy is relative to ferromagnetic fcc Ni, hcp Ru and α-Ga.", "Our list of phases has no other structure of this formula, so none was compared."], "values": {"formation_energy_eV_per_atom": -0.359, "energy_above_hull_meV_per_atom": 45, "cohesive_energy_eV_per_atom": 4.27, "band_gap_eV": 0.0, "states_at_fermi_level_per_eV_per_atom": 0.44, "unenhanced_sommerfeld_coefficient_mJ_per_K2_per_mol_of_atoms": 1.04, "density_g_per_cm3": 9.26, "volume_Å3_per_atom": 12.28, "magnetic_order": "none", "dimensions_of_bonding": 3, "is_polar": false, "nearest_neighbours_Å": {"Ni–Ga": 2.5, "Ru–Ga": 2.56}, "neighbours": {"Ni1": "8 Ga (4 at 2.50 and 4 at 2.52 Å), 5 Ni (1 at 2.75 and 4 at 2.95 Å) and 1 Ru at 2.90 Å", "Ni2": "8 Ga (4 at 2.50 and 4 at 2.51 Å) and 6 Ni (1 at 2.75, 1 at 2.80 and 4 at 2.95 Å)", "Ru": "8 Ga at 2.56 Å, 2 Ni at 2.90 Å and 4 Ru at 2.95 Å", "Ga1": "8 Ni at 2.51 Å and 6 Ga (2 at 2.77 and 4 at 2.95 Å)", "Ga2": "4 Ni at 2.52 Å, 4 Ru at 2.56 Å and 6 Ga (1 at 2.80 and 5 at 2.95 Å)", "Ga3": "8 Ni at 2.50 Å and 2 Ga at 2.77 and 2.80 Å"}, "lowest_mixture_of_other_formulas": [{"formula": "NiGa", "space_group": "P6/mmm", "share_of_atoms": 0.7, "formation_energy_eV_per_atom": -0.402, "structure_is_by_analogy": true}, {"formula": "NiRu2Ga3", "space_group": "Cmmm", "share_of_atoms": 0.3, "formation_energy_eV_per_atom": -0.408, "structure_is_by_analogy": true}], "energy_above_that_mixture_meV_per_atom": 45}, "structure": {"cell": {"a": 2.952, "c": 14.088}, "sites": [["Ni", "2g", 0, 0, 0.2057], ["Ni", "2g", 0, 0, 0.4006], ["Ru", "1a", 0, 0, 0], ["Ga", "1d", 0.5, 0.5, 0.5], ["Ga", "2h", 0.5, 0.5, 0.1049], ["Ga", "2h", 0.5, 0.5, 0.3035]], "relaxed_in": "r²SCAN", "before_relaxation": {"source": "a calculated one from the Alexandria database", "space_group": "P4/mmm", "cell": {"a": 2.992, "c": 14.257}, "sites": [["Ni", "2g", 0, 0, 0.2054], ["Ni", "2g", 0, 0, 0.4005], ["Ru", "1a", 0, 0, 0], ["Ga", "1d", 0.5, 0.5, 0.5], ["Ga", "2h", 0.5, 0.5, 0.1042], ["Ga", "2h", 0.5, 0.5, 0.3034]]}}, "notes_on_the_results": {"notes": ["The NiGa in the mixture lies 41 meV per atom below a measured form, which is in space group Pm-3m (COD 1523760).", "No lower state came from starting with parallel or opposed spins."]}, "run_times": {"relaxation_and_ground_state": ["The learned potential PET-OMat, first guess at the structure, which DFT may not use (10 atoms): 15 s on 4 vCPUs (AMD EPYC).", "r²SCAN single point, 11 runs: from 7 s (10 atoms, 288 k-points, light settings) to 39 s (20 atoms, 144 k-points, spin-polarised, light settings) on 4 vCPUs (AMD EPYC), summing to 3.4 min.", "r²SCAN relaxation (10 atoms, 324 k-points, 6 steps): 19 s on 4 vCPUs (AMD EPYC).", "r²SCAN single point with band energies (10 atoms, 507 k-points, bands at 198 k-points): 10 s on 16 vCPUs (AMD EPYC).", "Together these used 18 vCPU-minutes."]}}